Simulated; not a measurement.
{"formula": "BaZnOTe", "space_group": "P6_3mc", "property": "piezoelectric response", "method": {"name": "r²SCAN+rVV10, from the Berry phases and stresses of strained cells, the Born charges and the vibrations at Γ, at 0 K, with the response to a field in r²SCAN", "program": "dft", "known_error": "In our tests of r²SCAN on three crystals like wurtzite, d₃₃ was 2 to 20% from the measured one, and a soft crystal's coefficients, or those whose electrons' and atoms' parts largely cancel, can be much further off."}, "notes": ["The coefficients are the independent ones of one domain, in Voigt's notation, with x along a and y in the plane of a and b. e is for a held strain, and d for a free crystal. Both change sign in the inverted crystal.", "The values leave out spin–orbit coupling.", "The remaining notes are on the crystal's structure and ground state.", "The gap in r²SCAN+rVV10 is typically 20 to 30% too narrow, by our tests.", "With spin–orbit coupling a gap in r²SCAN+rVV10 is usually too narrow, so it needn't be nearer the real one than the gap without."], "caution": "Some of these results are doubtful; see the notes after them.", "structure": {"cell": {"a": 4.302, "c": 12.691}, "sites": [["Ba", "2b", "1/3", "2/3", 0], ["Zn", "2a", 0, 0, 0.2037], ["O", "2a", 0, 0, 0.0549], ["Te", "2b", "1/3", "2/3", 0.285]], "relaxed_in": "r²SCAN+rVV10", "starting_structure": "a calculated one, made by putting other elements into a structure from the Materials Project or the Crystallography Open Database and relaxing it with the learned potential PET-OMat"}, "values": {"largest_longitudinal_e_C_per_m2": 0.22, "largest_longitudinal_d_pC_per_N": 3.8, "largest_shear_d_pC_per_N": 8.9, "size_of_hydrostatic_d_pC_per_N": 1.5, "largest_longitudinal_g_mV_m_per_N": 40.3, "largest_thickness_coupling_k2_percent": 0.6, "largest_shear_thickness_coupling_k2_percent": 1.8, "largest_clamped_film_e31f_C_per_m2": 0.19, "largest_harvesting_figure_GPa": 0.37, "e_C_per_m2": {"e15": 0.23, "e31": 0.03, "e33": 0.12}, "d_pC_per_N": {"d15": 8.9, "d31": -0.1, "d33": 1.8}, "elastic_constants_GPa": {"C11": 91.8, "C12": 46.9, "C13": 27.8, "C33": 74.0, "C44": 25.2}}, "ground_state": {"method": "r²SCAN+rVV10", "program": "dft", "energy_above_hull_meV_per_atom": 34, "magnetic_order": "none"}, "notes_on_the_results": {"notes": ["The longitudinal e is largest in size along any direction 48° from c, at +0.22 C/m². Of that, −0.14 comes from the electrons with the atoms held, and +0.36 from the atoms' shifts, to which the vibration at 115 cm⁻¹ (54% Ba and 45% Te, by kinetic energy) gives +0.22.", "A plate's most nearly longitudinal thickness vibration has a coupling k² of up to 0.6%, with the plate's normal along any direction 41° from c. Along it, the static permittivity with the cell held is 10.1, and the stiffness against stretching is 79 GPa. A shear thickness vibration's k² is up to 1.8%, with the normal along any direction normal to c. Its motion is along (x, y, z) = (0.00, 0.00, 1.00) if the normal lies along x, with an e of 0.22 C/m² in size and a stiffness at zero field of 25.2 GPa. The static permittivity along that normal is 12.4.", "In a film that its substrate holds in the plane, the transverse coefficient e₃₁,f, which is the charge on its faces for a stretch in the plane, is up to 0.19 C/m² in size, with the film's normal along any direction 53° from c. With that normal, e₃₁,f is −0.19 C/m² for a stretch along (x, y, z) = (−0.60, 0.00, 0.80) if the normal lies between x and z, against −0.06 for one across that. Of the −0.19, +0.28 comes from the electrons with the atoms held, and −0.47 from the atoms' shifts. The harvesting figure e₃₁,f²/ε is up to 0.37 GPa, with the normal along any direction 51° from c, where the film's relative permittivity is 10.9.", "In size, the largest longitudinal d is 3.8 pC/N, along any direction 50° from c. The largest voltage coefficient g of a plate with electrodes on its faces, which is d over the free crystal's permittivity, both along its normal, is 40.3 mV m/N, along any direction 44° from c. The largest shear coefficient of any cut is 8.9 pC/N in size, with the field along any direction normal to c, and the shear in a plane that contains the field. The hydrostatic coefficient, which is the polarisation that an equal pressure on all sides gives, is 1.5 pC/N in size. For a field along the polar axis, in whichever sense gives the larger result, the least of the three principal strain coefficients is −0.1 pC/N. That is no further from zero than its error of 0.8 pC/N, so its sign isn't settled."]}, "run_times": {"this_property": ["r²SCAN+rVV10 finite-difference Γ-point phonons with their ground state (8 atoms, 147 k-points): 30 s on 16 vCPUs (AMD EPYC).", "r²SCAN DFPT permittivity and Born charges with their ground state (8 atoms, 147 k-points, 243-point k-mesh for the density and further k-points of its own for the field's response): 35 s on 16 vCPUs (AMD EPYC).", "r²SCAN+rVV10 single point with Berry-phase polarisation, 5 runs (8 atoms, 72 k-points): 11 to 17 s each on 4 vCPUs (AMD EPYC), summing to 68 s.", "Together these used 22 vCPU-minutes."]}}